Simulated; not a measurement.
{"formula": "Na6ZnCl8", "space_group": "Fm-3m", "property": "spin–orbit splittings at the band edges", "method": {"name": "r²SCAN with spin–orbit coupling", "program": "dft", "known_error": "In our tests on 11 semiconductors with no atom heavier than tellurium, r²SCAN's split-off energies were typically 5% under the measured ones (in Carrier and Wei, arXiv:cond-mat/0403409), while its gaps are usually too narrow, and its spin splittings have had only one test against measurement (Sakano et al., arXiv:1205.3005)."}, "notes": ["The bands, and so the gap, were made self-consistent with spin–orbit coupling, with no atom moved.", "The crystal has an inversion, which with time reversal keeps every level twofold, so no band's spins are split.", "The remaining notes are on the crystal's structure and ground state.", "The gap of a halide in r²SCAN is typically 25 to 35% too narrow, by our tests."], "structure": {"cell": {"a": 11.129}, "sites": [["Na", "24d", 0, 0.25, 0.25], ["Zn", "4a", 0, 0, 0], ["Cl", "8c", 0.25, 0.25, 0.25], ["Cl", "24e", 0.2244, 0, 0]], "relaxed_in": "r²SCAN", "starting_structure": "a calculated one, made by putting other elements into a structure from the Materials Project or the Crystallography Open Database and relaxing it with the learned potential PET-OMat"}, "values": {"r²SCAN_gap_without_the_coupling_eV": 5.06, "r²SCAN_gap_with_the_coupling_eV": 5.06, "valence_top_at": "Γ", "conduction_bottom_at": "Γ", "valence_spin_splitting_meV": 0, "valence_spin_splitting_coefficient_α_eV_Å": 0, "conduction_spin_splitting_meV": 0, "conduction_spin_splitting_coefficient_α_eV_Å": 0}, "ground_state": {"method": "r²SCAN", "program": "dft", "energy_above_hull_meV_per_atom": 16, "magnetic_order": "none"}, "notes_on_the_results": {"notes": ["Without the coupling, neither edge is a threefold level that lies clear of the other bands, so no split-off energy is given."]}, "run_times": {"this_property": ["r²SCAN+SOC single point with band energies (15 atoms, 3×3×3 k-mesh, with a search for the band edges over many further k-points): 8 s on 16 vCPUs (Intel Xeon)."]}}